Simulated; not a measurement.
{"material": "amorphous Sc₀.₆Ca₀.₄O₁.₃ on 4H-SiC", "family": "amorphous insulators on GaN and silicon carbide", "design": {"channel": "4H-SiC", "host": "Sc", "guest": "Ca", "share": 0.4, "nitrogen": 0}, "what": "one cell of amorphous Sc₀.₆Ca₀.₄O₁.₃", "formula": "Ca19Sc28O61", "method": "Quenched from the melt with the learned potential PET-MAD, which also gave the vibrations, and relaxed with its cell in r²SCAN (our DFT code). The gap with vibrations is from one snapshot, so its difference from the gap at rest is noisy. A gap is at Γ. It passes over one filled level for every 20 anions, and up to as many empty ones that are spread over fewer than ten atoms. Our DFT code is version 0.2.0, and VASP is version 6.6.1, in our patched build r10. PET-MAD gives forces in two ways, as the gradient of its energy and by a quicker direct prediction, which needn't agree with it. This cell was quenched with the gradient, and the glasses in the method's own check against measurements with the direct forces. The optical permittivity is from r²SCAN in VASP.", "check_against_measurements": {"summary": "Barriers for holes were compared with 18 photoemission values from three groups, mostly of simple oxides on GaN. A change of insulator within one group's values was 0.63 eV off, against 1.03 eV for predicting no change, but among the metal oxides alone it was hardly better than predicting no change. Barriers for electrons failed the same check (1.6 eV off, no better than no change), and oxynitrides, the interface's own dipole and the other properties are unchecked.", "properties": {"barrier for holes": {"bar": "missed, with an error in a change of 0.63 eV, where 0.5 was allowed and predicting no change gives 1.03", "least_change_taken_as_resolved": "0.65 eV"}}, "failed": {"barrier for electrons": "an error in a change of 1.63 eV, against a bar of 0.50 and 1.60 for predicting no change"}}, "known_limit": "Against 12 measured cases on GaN and SiC, ten of this method's conduction edges were within about 0.8 eV, as often high as low. MgO's was about 3 eV too low, and that of an oxide of Al and Ti 1.5 eV too high. So a change in the barrier for electrons between insulators was no better than predicting none.", "caveats": ["By our own rule, a cell is partly crystallised if its cations' strongest Bragg peak is over half a perfect crystal's. Glassy ones have 0.15 to 0.4 of it, and some lie between.", "The hybrid's gaps of these glasses can miss those of real films by about 2 eV either way. Silica's is 9.9 eV against a measured 8.9 (Afanas'ev and Stesmans, 2000), and MgO's barriers on GaN are 2.3 eV for holes and 0.1 for electrons, against a measured 1.2 and 2.8 (Supardan and colleagues, 2019)."], "quench_ps": 13.8, "partly_crystallised": false, "density_g_cm3": 3.241, "optical_permittivity_zz": 3.65, "gap_ev": {"r2scan": 4.057, "hse06": 5.077, "dielectric_dependent_pbe0": 6.033, "dielectric_dependent_pbe0_with_vibrations": 5.768}, "cations": {"Ca": {"anions_around": 5.684, "median_bond_angstrom": 2.357}, "Sc": {"anions_around": 5.179, "median_bond_angstrom": 2.078}}, "largest_force_left_ev_angstrom": 0.032, "structure_from_learned_potential": {"lattice_angstrom": [[11.555, 0.0, 0.0], [0.0, 11.555, 0.0], [0.0, 0.0, 11.555]], "sites_fractional": [["Sc", 0.8858, 0.5072, 0.6486], ["O", 0.6335, 0.9881, 0.7434], ["O", 0.5924, 0.4231, 0.6116], ["Sc", 0.5659, 0.9386, 0.8893], ["Ca", 0.1654, 0.4437, 0.4676], ["Sc", 0.4095, 0.3989, 0.0466], ["O", 0.6436, 0.6163, 0.7809], ["Sc", 0.7932, 0.6565, 0.884], ["Ca", 0.261, 0.0023, 0.8913], ["O", 0.3683, 0.8123, 0.4047], ["Ca", 0.5405, 0.1422, 0.0947], ["O", 0.52, 0.0193, 0.2549], ["Sc", 0.1942, 0.4472, 0.9012], ["Ca", 0.0333, 0.2758, 0.6631], ["Ca", 0.5507, 0.6619, 0.9573], ["Ca", 0.6807, 0.4106, 0.1453], ["Sc", 0.2203, 0.2197, 0.145], ["Sc", 0.5623, 0.8097, 0.4319], ["Ca", 0.3241, 0.9496, 0.2797], ["O", 0.9947, 0.2091, 0.44], ["O", 0.401, 0.5751, 0.0349], ["O", 0.4918, 0.4498, 0.2072], ["O", 0.0421, 0.5161, 0.3227], ["Sc", 0.5808, 0.8733, 0.1721], ["O", 0.0449, 0.4631, 0.6217], ["O", 0.9085, 0.7603, 0.3274], ["Ca", 0.6455, 0.5278, 0.4547], ["O", 0.8154, 0.4158, 0.5049], ["O", 0.8913, 0.1388, 0.6619], ["O", 0.3864, 0.2417, 0.1569], ["O", 0.3079, 0.9478, 0.7064], ["O", 0.93, 0.6002, 0.8005], ["O", 0.4828, 0.2445, 0.4171], ["O", 0.6869, 0.16, 0.5226], ["Sc", 0.6129, 0.139, 0.3503], ["O", 0.7428, 0.521, 0.9823], ["Sc", 0.155, 0.4908, 0.1873], ["O", 0.0701, 0.33, 0.8663], ["O", 0.6177, 0.2311, 0.7513], ["Ca", 0.2552, 0.7276, 0.0954], ["O", 0.146, 0.1118, 0.0205], ["Sc", 0.0906, 0.6391, 0.6629], ["O", 0.7922, 0.0822, 0.3317], ["Sc", 0.4623, 0.6266, 0.2048], ["Sc", 0.3574, 0.9047, 0.5481], ["Sc", 0.8262, 0.905, 0.9854], ["O", 0.2116, 0.3171, 0.3031], ["Sc", 0.8509, 0.9261, 0.2995], ["O", 0.7088, 0.8148, 0.873], ["Ca", 0.7775, 0.1336, 0.8163], ["O", 0.1964, 0.6464, 0.5218], ["O", 0.8167, 0.3766, 0.7457], ["Ca", 0.0573, 0.7152, 0.9131], ["O", 0.3526, 0.3612, 0.8691], ["O", 0.759, 0.5197, 0.2949], ["Sc", 0.4656, 0.2283, 0.846], ["O", 0.5537, 0.3185, 0.9798], ["O", 0.6152, 0.6976, 0.1347], ["O", 0.5177, 0.9621, 0.5189], ["O", 0.1011, 0.7954, 0.7317], ["O", 0.1685, 0.866, 0.9894], ["O", 0.4502, 0.0737, 0.9258], ["Ca", 0.9976, 0.956, 0.6995], ["O", 0.9156, 0.9695, 0.1414], ["O", 0.1981, 0.589, 0.8008], ["O", 0.2476, 0.0329, 0.4846], ["Sc", 0.7183, 0.3119, 0.6124], ["O", 0.4116, 0.1702, 0.6841], ["Ca", 0.6441, 0.4254, 0.8269], ["Sc", 0.028, 0.1579, 0.9053], ["Sc", 0.5637, 0.0906, 0.6297], ["Sc", 0.8619, 0.1089, 0.4938], ["O", 0.8752, 0.2134, 0.9675], ["O", 0.421, 0.8119, 0.1561], ["Ca", 0.3037, 0.7526, 0.7607], ["Sc", 0.0952, 0.9599, 0.1239], ["O", 0.8838, 0.7459, 0.0108], ["Ca", 0.8028, 0.6681, 0.1832], ["O", 0.1588, 0.8437, 0.2271], ["Ca", 0.8457, 0.1753, 0.1617], ["O", 0.6909, 0.848, 0.3142], ["O", 0.474, 0.8008, 0.8452], ["O", 0.2089, 0.2599, 0.5564], ["Ca", 0.4184, 0.3425, 0.5854], ["Sc", 0.3978, 0.3465, 0.3141], ["O", 0.5188, 0.6499, 0.3718], ["Ca", 0.9126, 0.4061, 0.9638], ["O", 0.3639, 0.4649, 0.4497], ["O", 0.2728, 0.6013, 0.2574], ["Sc", 0.5917, 0.7573, 0.7055], ["O", 0.661, 0.2309, 0.2152], ["O", 0.9342, 0.6637, 0.5697], ["O", 0.1692, 0.0842, 0.2467], ["O", 0.1112, 0.5706, 0.0409], ["Sc", 0.8946, 0.4254, 0.334], ["O", 0.1253, 0.1053, 0.7603], ["O", 0.6595, 0.9704, 0.0417], ["O", 0.438, 0.7349, 0.6069], ["Sc", 0.1568, 0.1716, 0.403], ["Sc", 0.2546, 0.1124, 0.6433], ["Ca", 0.099, 0.7107, 0.3557], ["O", 0.8955, 0.3613, 0.1743], ["O", 0.897, 0.9355, 0.4916], ["O", 0.6778, 0.739, 0.5462], ["Sc", 0.3601, 0.6423, 0.4607], ["O", 0.2277, 0.3794, 0.0695], ["O", 0.9211, 0.996, 0.8771], ["Sc", 0.8414, 0.7698, 0.4875]]}, "structure_after_r2scan": {"lattice_angstrom": [[11.409, -0.172, 0.341], [-0.172, 11.634, -0.11], [0.341, -0.11, 11.579]], "sites_fractional": [["Sc", 0.8775, 0.5125, 0.6363], ["O", 0.6184, 0.9679, 0.7519], ["O", 0.5825, 0.4136, 0.6233], ["Sc", 0.543, 0.9336, 0.9167], ["Ca", 0.1658, 0.4475, 0.4585], ["Sc", 0.4023, 0.3988, 0.049], ["O", 0.6413, 0.6294, 0.7839], ["Sc", 0.7859, 0.6607, 0.8858], ["Ca", 0.2566, 0.9923, 0.8852], ["O", 0.4034, 0.8224, 0.3805], ["Ca", 0.5396, 0.148, 0.0985], ["O", 0.5174, 0.032, 0.2581], ["Sc", 0.1926, 0.443, 0.8967], ["Ca", 0.0304, 0.275, 0.6589], ["Ca", 0.5382, 0.6828, 0.9644], ["Ca", 0.6797, 0.3981, 0.124], ["Sc", 0.2078, 0.2177, 0.1498], ["Sc", 0.5771, 0.8032, 0.4376], ["Ca", 0.3217, 0.9681, 0.2876], ["O", 0.9932, 0.2143, 0.4591], ["O", 0.4005, 0.5741, 0.0517], ["O", 0.4984, 0.4393, 0.2094], ["O", 0.0406, 0.5187, 0.3218], ["Sc", 0.5805, 0.8897, 0.1744], ["O", 0.038, 0.4627, 0.6137], ["O", 0.9105, 0.7596, 0.3273], ["Ca", 0.6169, 0.4699, 0.4282], ["O", 0.8041, 0.4159, 0.5009], ["O", 0.8845, 0.1333, 0.6733], ["O", 0.3773, 0.2418, 0.1553], ["O", 0.3128, 0.9492, 0.6938], ["O", 0.9253, 0.6015, 0.7931], ["O", 0.5009, 0.2649, 0.4139], ["O", 0.686, 0.16, 0.5299], ["Sc", 0.6191, 0.1382, 0.357], ["O", 0.7367, 0.5209, 0.9753], ["Sc", 0.0873, 0.4534, 0.1611], ["O", 0.0765, 0.3232, 0.8491], ["O", 0.6215, 0.2193, 0.7601], ["Ca", 0.2838, 0.7446, 0.1036], ["O", 0.1396, 0.1072, 0.0215], ["Sc", 0.0862, 0.638, 0.6684], ["O", 0.7984, 0.0834, 0.3382], ["Sc", 0.4721, 0.6075, 0.2174], ["Sc", 0.3704, 0.9068, 0.5339], ["Sc", 0.8226, 0.9048, 0.9938], ["O", 0.2106, 0.3072, 0.3132], ["Sc", 0.8574, 0.9269, 0.3051], ["O", 0.6964, 0.8173, 0.896], ["Ca", 0.7685, 0.1232, 0.8339], ["O", 0.2036, 0.654, 0.5268], ["O", 0.8098, 0.3869, 0.7428], ["Ca", 0.057, 0.7058, 0.9207], ["O", 0.3609, 0.3713, 0.8712], ["O", 0.7669, 0.4948, 0.2732], ["Sc", 0.4637, 0.2286, 0.8491], ["O", 0.5511, 0.3189, 0.9823], ["O", 0.602, 0.7087, 0.1441], ["O", 0.5297, 0.975, 0.5097], ["O", 0.0984, 0.7944, 0.7411], ["O", 0.1705, 0.8543, 0.9955], ["O", 0.4425, 0.0786, 0.9279], ["Ca", 0.9967, 0.9529, 0.7049], ["O", 0.9191, 0.9664, 0.1432], ["O", 0.196, 0.5858, 0.8002], ["O", 0.2552, 0.032, 0.4763], ["Sc", 0.7112, 0.3082, 0.6225], ["O", 0.4112, 0.1739, 0.687], ["Ca", 0.6251, 0.4415, 0.8243], ["Sc", 0.0272, 0.1578, 0.9058], ["Sc", 0.5634, 0.0804, 0.6439], ["Sc", 0.8596, 0.1059, 0.5043], ["O", 0.8732, 0.2252, 0.9681], ["O", 0.4461, 0.8644, 0.0737], ["Ca", 0.3037, 0.7506, 0.7413], ["Sc", 0.0991, 0.9541, 0.1267], ["O", 0.8774, 0.7452, 0.0145], ["Ca", 0.7882, 0.6726, 0.194], ["O", 0.1704, 0.8462, 0.2315], ["Ca", 0.8549, 0.1679, 0.1605], ["O", 0.6962, 0.8529, 0.3055], ["O", 0.4584, 0.799, 0.8398], ["O", 0.2132, 0.256, 0.5579], ["Ca", 0.4047, 0.3439, 0.59], ["Sc", 0.3942, 0.338, 0.3148], ["O", 0.5418, 0.6378, 0.3802], ["Ca", 0.9094, 0.4186, 0.9123], ["O", 0.3685, 0.4648, 0.4466], ["O", 0.3039, 0.6324, 0.2808], ["Sc", 0.5949, 0.7785, 0.7136], ["O", 0.6742, 0.2296, 0.215], ["O", 0.9451, 0.6658, 0.5649], ["O", 0.1615, 0.0813, 0.2505], ["O", 0.0626, 0.5292, 0.0146], ["Sc", 0.8941, 0.4174, 0.3415], ["O", 0.125, 0.0968, 0.7602], ["O", 0.6664, 0.9907, 0.0462], ["O", 0.4467, 0.7522, 0.5906], ["Sc", 0.1531, 0.1694, 0.41], ["Sc", 0.2576, 0.1077, 0.6401], ["Ca", 0.1057, 0.7072, 0.3568], ["O", 0.9658, 0.3323, 0.1963], ["O", 0.9097, 0.9398, 0.4911], ["O", 0.6916, 0.7697, 0.5588], ["Sc", 0.3654, 0.6459, 0.4477], ["O", 0.2191, 0.3762, 0.0696], ["O", 0.9177, 0.9992, 0.8826], ["Sc", 0.8543, 0.774, 0.4929]]}, "run_times": ["r²SCAN and HSE06 on the channel's crystal in our DFT code (8 atoms): 8 s on 16 vCPUs (Intel Xeon).", "melt and quench of the insulator on the channel with PET-MAD, 10 runs (279 atoms): 805 to 2,289 s each on 16 vCPUs (AMD EPYC, Intel Xeon).", "r²SCAN relaxation of the stack in our DFT code, 10 runs (375 atoms): 198 to 532 s each on 16 vCPUs (AMD EPYC, Intel Xeon).", "melt, quench and vibrations of the glass with PET-MAD, on its energy's gradient, 6 runs (108 atoms): 2,335 to 2,747 s each on 4 vCPUs (Intel Xeon).", "r²SCAN relaxation of the glass in our DFT code, 6 runs (108 atoms): 137 to 503 s each on 16 vCPUs (AMD EPYC, Intel Xeon).", "levels of the glass in our DFT code, once with HSE06 and twice with dielectric-dependent PBE0, 6 runs (108 atoms): 348 to 653 s each on 16 vCPUs (AMD EPYC, Intel Xeon)."]}